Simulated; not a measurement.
{"formula": "Rb2Cd3ZnF12", "space_group": "R-3m", "property": "magnetocrystalline anisotropy and orbital moments", "method": {"name": "r²SCAN with spin–orbit coupling, by second variation with a local stand-in for r²SCAN's exchange–correlation kernel in the spins' response", "program": "dft", "known_error": "On 20 ferromagnetic metals in our tests, given their measured structures and orders, it had the measured easy direction for 15 and the anisotropy constant within a factor of two for 10, but another order can reverse its sign."}, "notes": ["These values belong to the calculated collinear order, which may well not be the real one, and another order would have others.", "The finest k-mesh has 1,000 points, with 179 empty bands and a smearing of 0.1 eV.", "An element's sites are numbered as they come in the structure.", "The remaining notes are on the crystal's structure and ground state.", "Without a U, r²SCAN can turn an insulating oxide or halide with moments into a metal.", "r²SCAN can give a metal moments that are too large, or that the real one lacks, and can choose the wrong order."], "caution": "The crystal's structure or ground state is in some doubt; see the notes after the results.", "structure": {"cell": {"a": 7.745, "c": 18.785}, "sites": [["Rb", "6c", 0, 0, 0.3407], ["Cd", "9d", 0.5, 0, 0.5], ["Zn", "3a", 0, 0, 0], ["F", "18h", 0.1199, 0.8801, 0.9436], ["F", "18h", 0.1295, 0.8705, 0.2065]], "relaxed_in": "r²SCAN", "starting_structure": "a calculated one from the Alexandria database"}, "values": {"anisotropy_constant_MJ_per_m3": null}, "ground_state": {"method": "r²SCAN", "program": "dft", "energy_above_hull_meV_per_atom": 67, "magnetic_order": "ferromagnetic"}, "notes_on_the_results": {"notes": ["None of the figures below is given as a value, since it is an oxide or a halide that comes out as a metal, which is often false and then spoils the anisotropy.", "Spin–orbit coupling is added to the collinear state by second variation. In r²SCAN the spin moments within atomic spheres are Cd 0.11, Zn 0.26, F1 0.13, F2 0.12 μB. The net spin moment gives μ₀M = 0.07 T.", "The easy axis comes out as c. Spins at right angles to it, along a, cost 0.123 meV per magnetic atom more, so K = 0.061 MJ/m³, to within about 0.003 from the k-points and their smearing.", "Orbital moments within atomic spheres, in second variation, with the spins along c and then along a, and positive where parallel to the atom's spin: Cd 0.014 and 0.015; Zn 0.020 and 0.019; F2 −0.003 and −0.001 μB.", "The remaining notes are on the crystal's structure and ground state.", "The Zn ions lie on a symmetry axis and, by a rough count from the net moment, may have their d level partly filled. Uniform strains that split it led to no clearly lower state, but no run started from a Jahn–Teller distortion that alternates from ion to ion. So r²SCAN could have missed a gap that needs such a distortion, or an order of the orbitals or charges.", "The ground state's Fermi level lies about 0.5 eV below a gap of about 4.4 eV, with 2 holes between them for every 18 atoms."]}, "run_times": {"this_property": ["r²SCAN single point with force-theorem magnetic anisotropy, 2 runs (18 atoms, 5×5×5 k-mesh, spin-polarised): 65 s and 3.2 min (10×10×10 k-mesh for the non-self-consistent bands) on 16 vCPUs (Intel Xeon).", "pymatgen, Ewald sums of magnetic dipoles: 2 s on 4 vCPUs (AMD EPYC).", "Together these used 68 vCPU-minutes."]}}